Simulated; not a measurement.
{"formula": "CuGeO3", "space_group": "Pmma", "property": "the electronic and static permittivities, Born charges and optical vibrations at Γ", "method": {"name": "the dielectric response, starting from the crystal as relaxed in r²SCAN+D3", "program": "our DFT code", "run_in": "PBEsol+U", "as_run": ["Perturbation theory here doesn't take r²SCAN+D3 with spin, so the crystal was relaxed again in PBEsol+U, with a U of 7 eV on Cu. Its cell is then 2.4% larger, and its gap on the k-mesh is 2.11 eV."], "in_general": "Perturbation theory gives the electronic permittivity and Born charges, without dispersion corrections. Where it can't take the ground state's functional, the crystal is relaxed in another. Harmonic vibrations give the ions' part. Against measurements, r²SCAN's electronic permittivity was typically 5% off (HSE06's 2%), at worst 31% high or 66% low, and the top frequency 3%. Across 120 crystals, r²SCAN's static permittivity was typically 4% off below 20, and 21% above. Our DFT code gives the electrons' response and force constants. A repeat uses VASP. Our own scripts take slopes where VASP gives only forces or Berry phases, impose symmetry and sum rules, find the modes, and apply Gonze and Lee's formulas.", "caveats": ["In our tests on other crystals, without a U, PBEsol's electronic permittivity was typically 10% above measurement, and more at narrow gaps."]}, "notes": ["Our DFT code calculated the response to a field and the vibrations at Γ by perturbation theory in PBEsol+U, for the relaxed crystal, in its magnetic order."], "values": {"electronic_permittivity": 4.12, "static_permittivity": 7.7, "refractive_index": 2.031, "birefringence": 0.246, "lowest_optical_vibration_at_Γ_in_cm⁻¹": 33, "highest_vibration_at_Γ_without_the_longitudinal_shift_in_cm⁻¹": 837, "highest_vibration_at_Γ_with_the_longitudinal_shift_in_cm⁻¹": 837}, "structure": {"cell": {"a": 8.298, "b": 2.945, "c": 4.82}, "sites": [["Cu", "2a", 0, 0, 0], ["Ge", "2f", 0.25, 0.5, 0.4307], ["O", "2e", 0.25, 0, 0.6371], ["O", "4j", 0.0788, 0.5, 0.2202]], "relaxed_in": "r²SCAN+D3", "starting_structure": "a measured one from the Crystallography Open Database"}, "notes_on_the_results": {"notes": ["Perturbation theory here doesn't take r²SCAN+D3 with spin, so the crystal was relaxed again in PBEsol+U, with a U of 7 eV on Cu. Its cell is then 2.4% larger, and its gap on the k-mesh is 2.11 eV. In our tests on other crystals, without a U, PBEsol's electronic permittivity was typically 10% above measurement, and more at narrow gaps.", "Electronic permittivity ε∞, with the ions held: 3.84 along a, 4.77 along b and 3.76 along c, with a mean of 4.12. Well below the gap and above the vibrations, the mean gives a refractive index of 2.031, and the birefringence is 0.246. Light that passes straight through the layers has indices of 1.958 and 2.185, which differ by 0.227.", "Born charges in e, as means over directions: Cu +1.90 (principal values +1.30, +1.93 and +2.46), Ge +3.35 (principal values +2.76, +3.59 and +3.71), O1 −1.87 (principal values −2.62, −1.62 and −1.37), O2 −1.69 (principal values −2.31, −1.72 and −1.05).", "Static permittivity, with the ions free and the cell held: 8.63 along a, 7.72 along b and 6.68 along c, with a mean of 7.68. Of the 3.55 that the ions add to the mean, 0.65 comes from the vibration at 523 cm⁻¹ (kinetic energy 73% O and 25% Cu), 0.62 from that at 192 cm⁻¹ (58% O and 39% Cu) and 0.36 from that at 269 cm⁻¹ (75% O and 23% Cu). The lowest vibration that adds 0.1 or more is at 33 cm⁻¹ (63% Cu and 29% O), and adds 0.12. The polar vibrations' mean frequency, weighted by what each adds and taken over inverse squares, is 146 cm⁻¹.", "Optical vibrations at Γ, without the longitudinal shift, run from 33 to 837 cm⁻¹, and number 27. The lowest one's kinetic energy is 63% Cu and 29% O, and the highest one's 86% O and 14% Ge. With the field that a long polar wave brings, the polar vibrations reach 833 cm⁻¹ at most, so the highest frequency is still the 837 of one that isn't polar."]}, "run_times": {"this_calculation": ["Our DFT code, PBEsol+U single point, 4 runs (20 atoms, spin-polarised): from 12 s (24 k-points, light settings) to 36 s (36 k-points) on 4 vCPUs (Intel Xeon), summing to 89 s.", "Our DFT code, PBEsol+U search for the lowest filling of the orbitals, 2 runs (20 atoms, 12 k-points, spin-polarised, light settings): 9 to 20 s each on 4 vCPUs (Intel Xeon).", "Our DFT code, PBEsol+U relaxation (20 atoms, 36 k-points, spin-polarised, 10 steps): 4.0 min on 4 vCPUs (Intel Xeon).", "Our DFT code, PBEsol+U relaxation (20 atoms, 180 k-points, spin-polarised, 2 steps): 27 s on 16 vCPUs (AMD EPYC).", "Our DFT code, PBEsol+U single point with band energies, 3 runs (20 atoms, 180 k-points, spin-polarised): from 11 s (bands at 22 k-points) to 20 s (bands at 6 k-points) on 16 vCPUs (AMD EPYC), summing to 47 s.", "Our DFT code, PBEsol+U DFPT Γ-point phonons, permittivity and Born charges with their ground state (20 atoms, 72 k-points, 288-point k-mesh for the field's response in a reduced basis, spin-polarised): 26 min on 16 vCPUs (AMD EPYC).", "Together these used 7.7 vCPU-hours."]}}